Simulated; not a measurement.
{"formula": "Sr3PBr3", "space_group": "I4_132", "property": "spin–orbit splittings at the band edges", "method": {"name": "r²SCAN with spin–orbit coupling", "program": "dft", "known_error": "In our tests on 11 semiconductors with no atom heavier than tellurium, r²SCAN's split-off energies were typically 5% under the measured ones (in Carrier and Wei, arXiv:cond-mat/0403409), while its gaps are usually too narrow, and its spin splittings have had only one test against measurement (Sakano et al., arXiv:1205.3005)."}, "notes": ["The bands, and so the gap, were made self-consistent with spin–orbit coupling, with no atom moved.", "The remaining notes are on the crystal's structure and ground state.", "The gap in r²SCAN+rVV10 is typically 20 to 30% too narrow, by our tests."], "caution": "The crystal's structure or ground state is in some doubt; see the notes after the results.", "values": {"r²SCAN_gap_without_the_coupling_eV": 2.25, "r²SCAN_gap_with_the_coupling_eV": 2.25, "valence_top_at": "H", "conduction_bottom_at": "Γ", "valence_spin_splitting_meV": 0, "conduction_spin_splitting_meV": 0}, "structure": {"cell": {"a": 12.379}, "sites": [["Sr", "24g", 0.125, 0.1173, 0.3673], ["P", "8a", 0.125, 0.125, 0.125], ["Br", "24h", 0.125, 0.376, 0.874]], "relaxed_in": "r²SCAN+rVV10", "starting_structure": "a guess, made by putting other elements into another crystal's structure, and relaxing or resizing it with learned potentials"}, "ground_state": {"method": "r²SCAN+rVV10", "program": "dft", "energy_above_hull_meV_per_atom": 0, "magnetic_order": "none"}, "notes_on_the_results": {"notes": ["Without the coupling, neither edge is a threefold level that lies clear of the other bands, so no split-off energy is given.", "Spins at the valence edge: the band's two branches lie within 1 meV of each other. At H the level is fourfold, or nearly, so no one linear coefficient describes it.", "Spins at the conduction edge: the band's two branches lie within 1 meV of each other. At Γ the level is fourfold, or nearly, so no one linear coefficient describes it.", "The remaining notes are on the crystal's structure and ground state.", "Learned potentials relaxed some other structures of this formula and put them higher, and DFT didn't calculate them, so one may still be lower."]}, "run_times": {"this_property": ["r²SCAN single point, 2 runs (28 atoms): 30 s (3×3×3 k-mesh) and 41 s (4×4×4 k-mesh) on 4 vCPUs (Intel Xeon).", "r²SCAN single point with band energies (28 atoms, 3×3×3 k-mesh, bands at 8 k-points): 14 s on 16 vCPUs (AMD EPYC).", "r²SCAN single point with band energies (28 atoms, 3×3×3 k-mesh, bands at 4 k-points): 39 s on 4 vCPUs (Intel Xeon).", "r²SCAN+SOC single point with band energies (28 atoms, 3×3×3 k-mesh, with a search for the band edges over many further k-points): 1.8 min on 16 vCPUs (AMD EPYC).", "Together these used 40 vCPU-minutes."]}}